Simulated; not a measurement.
{"formula": "ZrMnNiAl5", "space_group": "I4mm", "property": "magnetocrystalline anisotropy and orbital moments", "method": {"name": "r²SCAN with spin–orbit coupling, in the projected form, by second variation, summed by tetrahedra", "program": "dft", "known_error": "On 20 ferromagnetic metals in our tests, given their measured structures and orders, it had the measured easy direction for 16 and the anisotropy constant within a factor of two for 10, but another order can reverse its sign. r²SCAN has no unique form for spins that can tilt. On 60 random magnets with small cells, in the DFT code but with smearing, older PAW data and coarser k-meshes, the spin–orbit part in its multicollinear form, which we trust less, differed from the projected form's by a median of 21%, and had the other sign for 6. In the projected form, second variation came within 10% of self-consistent runs for 56 of the 58 of those that had both."}, "notes": ["The anisotropy is for 0 K, and includes the dipolar energy. We haven't tested the orbital moments against measurements.", "An element's sites are numbered as they come in the structure.", "The remaining notes are on the crystal's structure and ground state.", "r²SCAN can give a metal moments that are too large, or that the real one lacks, and can choose the wrong order."], "structure": {"cell": {"a": 4.012, "c": 14.897}, "sites": [["Zr", "2a", 0, 0, 0], ["Mn", "2a", 0, 0, 0.241], ["Ni", "2a", 0, 0, 0.7574], ["Al", "2a", 0, 0, 0.4927], ["Al", "4b", 0, 0.5, 0.1405], ["Al", "4b", 0, 0.5, 0.3533]], "relaxed_in": "r²SCAN", "starting_structure": "a calculated one from the Open Quantum Materials Database"}, "values": {"anisotropy_constant_MJ_per_m3": -0.29, "anisotropy_energy_meV_per_magnetic_atom": -0.21, "easy_plane_at_right_angles_to": "c", "direction_is_clear_of_the_k_point_error": true, "field_that_turns_it_out_of_the_plane_T": 2.2, "spin_magnetisation_T": 0.32, "orbital_moments_μB": {"spins along c": {"Zr": 0.003, "Mn": 0.018, "Ni": 0.014}, "spins along a": {"Zr": 0.002, "Mn": 0.026, "Ni": 0.018}}}, "ground_state": {"method": "r²SCAN", "program": "dft", "energy_above_hull_meV_per_atom": 55, "magnetic_order": "ferromagnetic"}, "notes_on_the_results": {"notes": ["Spin–orbit coupling is added to the collinear state by second variation. In r²SCAN the spin moments within atomic spheres are Zr 0.07, Mn 3.06, Ni 0.23, Al2 −0.03 μB.", "The spins lie in the plane at right angles to c. Along c they cost 0.214 meV per magnetic atom more, so K = −0.286 MJ/m³, to within about 0.051 from the k-points and how they are summed.", "In meV per magnetic atom, the energy along a less that along c is made of −0.184 from spin–orbit coupling in second variation with smearing, +0.003 from removing the smearing and −0.033 from the dipolar fields between the atoms (without a sample's shape). Half the change in each element's spin–orbit energy is Zr −0.014, Mn −0.054, Ni −0.116, Al +0.000. That splits what two elements cause together equally between them, and would add up to the first part if second order were exact.", "Orbital moments are means over a site's atoms, projected on orthogonalised (Löwdin) atomic orbitals, in second variation, and positive where parallel to the atom's spin.", "As a magnet it has no easy axis, and so no magnetic hardness.", "The dipolar part is summed over the spin density of the run without spin–orbit coupling. It leaves out each atom's field on itself, taking an atom to be all the points that lie nearest to it.", "In its projected form, r²SCAN sees the spin density only along the direction that is being tested, so a tilt of the spins away from that direction has no exchange field.", "The finest k-mesh has 3,888 points. The directions' energies are summed on it by tetrahedra, which have no smearing but converge more slowly with the k-mesh. The density, the spin and orbital moments and the elements' shares have a Gaussian smearing of 0.1 eV. The PAW data and the cutoff, of 528 eV, are the defaults of the DFT code."]}, "run_times": {"this_property": ["r²SCAN single point (8 atoms, 486 k-points, spin-polarised): 57 s on 4 vCPUs (Intel Xeon).", "NumPy and SciPy, dipolar sum over the spin density: 9 s on 4 vCPUs (Intel Xeon).", "r²SCAN single point with force-theorem magnetic anisotropy, continued from the converged state (8 atoms, 486 k-points, 3,888-point k-mesh for the non-self-consistent bands, spin-polarised): 6.9 min on 4 vCPUs (Intel Xeon).", "Together these used 32 vCPU-minutes."]}}